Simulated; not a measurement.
{"formula": "TiP4O12", "space_group": "C2/c", "property": "relaxed structure and formation energy", "method": {"name": "r²SCAN", "program": "dft", "known_error": "On oxides and halides in our tests, it missed measured formation enthalpies by 0.07 eV per atom and volumes by 1% on average. Its competing phases and elements may have used any of our builds. Put on one zero, their energies agreed within 0.13 meV per atom in nine of ten, but about one magnetic run in fifty ended in another state."}, "notes": ["The hull is built from a list of measured and predicted phases of these elements, in the same method. Most of those were relaxed by a learned potential and then loosely by DFT, which in a few left the potential's cell as it was.", "In our tests the cohesive energies of 22 transition metals missed by 0.4 eV per atom on average, and a compound carries its elements' errors in proportion.", "A label such as P1 counts that element's sites, in the structure's order.", "The formation energy is relative to ω-Ti (lower in r²SCAN than its usual form), black P (measured enthalpies usually start from red P or else from white P, which lies higher) and O₂ molecules.", "The gap in r²SCAN is typically 20 to 30% too narrow, by our tests."], "values": {"formation_energy_eV_per_atom": -2.41, "energy_above_hull_meV_per_atom": 45, "cohesive_energy_eV_per_atom": 5.49, "band_gap_eV": 2.41, "gap_is_direct": false, "least_direct_gap_eV": 2.46, "density_g_per_cm3": 2.86, "volume_Å3_per_atom": 12.42, "magnetic_order": "none", "dimensions_of_bonding": 3, "is_polar": false, "nearest_neighbours_Å": {"P–O": 1.44, "Ti–O": 1.92}, "neighbours": {"Ti": "6 O (2 at 1.92, 2 at 1.97 and 2 at 1.98 Å) [TiO₆ octahedron]", "P1 and P2": "4 O at 1.44 to 1.64 Å", "O1": "1 P at 1.44 Å", "O2 and O4": "2 P at 1.57 to 1.64 Å (130 to 135° apart)", "O3, O5 and O6": "1 P at 1.50 to 1.53 Å and 1 Ti at 1.92 to 1.98 Å (P–O–Ti 132 to 151°)"}, "lowest_mixture_of_other_formulas": [{"formula": "TiP2O7", "space_group": "P2_1/c", "share_of_atoms": 0.588, "formation_energy_eV_per_atom": -2.691, "structure_is_by_analogy": true}, {"formula": "P2O5", "space_group": "Pnma", "share_of_atoms": 0.412, "formation_energy_eV_per_atom": -2.118, "structure_is_from": "the Materials Project"}], "energy_above_that_mixture_meV_per_atom": 45}, "structure": {"cell": {"a": 11.806, "b": 8.191, "c": 9.799, "beta": 116.92}, "sites": [["Ti", "4c", 0.25, 0.25, 0], ["P", "8f", -0.0086, 0.2422, 0.0282], ["P", "8f", 0.1812, 0.0057, 0.6959], ["O", "8f", 0.0324, 0.3875, 0.4058], ["O", "8f", 0.057, 0.0967, 0.1547], ["O", "8f", 0.0715, 0.2429, 0.9413], ["O", "8f", 0.1409, 0.1545, 0.5818], ["O", "8f", 0.228, 0.0693, 0.8556], ["O", "8f", 0.2267, 0.4037, 0.8354]], "relaxed_in": "r²SCAN", "before_relaxation": {"source": "a calculated one from the Materials Project", "space_group": "C2/c", "cell": {"a": 12.432, "b": 8.218, "c": 9.892, "beta": 115.99}, "sites": [["Ti", "4c", 0.25, 0.25, 0], ["P", "8f", 0.0053, 0.2464, 0.0335], ["P", "8f", 0.1752, 0.0172, 0.6857], ["O", "8f", 0.0116, 0.3922, 0.3948], ["O", "8f", 0.0635, 0.0958, 0.1561], ["O", "8f", 0.0799, 0.2456, 0.9429], ["O", "8f", 0.1239, 0.1678, 0.5753], ["O", "8f", 0.2259, 0.081, 0.8448], ["O", "8f", 0.2364, 0.4254, 0.8544]]}}, "notes_on_the_results": {"notes": ["DFT reaches this structure both by itself and after a learned potential has taken the relaxation's first steps. No distortion of lower symmetry was looked for, except any that an order of spins or orbitals brings, so the crystal may be unstable against one.", "Through its 6 O, Ti shares corners with 6 P. Through its 4 O, P1 shares corners with 1 Ti and 2 P (P–O–P 130 to 135°). Through its 4 O, P2 shares corners with 2 Ti and 2 P (P–O–P 130 to 135°).", "Another structure of this formula, one from the Materials Project in space group Pbcn, lies 28 meV per atom below the crystal. That structure has a formation energy of −2.438 eV per atom and 13.9 Å³ per atom, and is listed with 68 atoms in its primitive cell. On its own mesh of k-points, that structure's gap is 3.3 eV in r²SCAN.", "No moments survive from a start with parallel spins.", "The band gap is indirect, from a point near k = (0, 0.55, 0) to the zone-boundary point k = (1, 0, 0). The least direct gap lies at Γ. Here k is in the reciprocal axes of the conventional cell."]}, "run_times": {"relaxation_and_ground_state": ["The learned potential PET-MAD, first guess at the structure, which DFT may not use (34 atoms): 15 s on 4 vCPUs (Intel Xeon).", "r²SCAN single point, 3 runs (34 atoms): from 10 s (24 k-points, spin-polarised) to 19 s (30 k-points, spin-polarised) on 16 vCPUs (Intel Xeon), summing to 44 s.", "r²SCAN relaxation, 2 runs (34 atoms, 8 steps): 18 s (16 k-points) and 24 s (30 k-points) on 16 vCPUs (Intel Xeon).", "r²SCAN single point with band energies, 3 runs (34 atoms, 30 k-points): from 10 s (bands at 18 k-points) to 24 s (bands at 74 k-points) on 16 vCPUs (Intel Xeon), summing to 48 s.", "Together these used 37 vCPU-minutes."]}}